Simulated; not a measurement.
{"formula": "ZnSe", "space_group": "F-43m", "property": "a first look at the mean thermal expansion and, from orthorhombic up, each axis's", "method": {"name": "quasi-harmonic phonons in a learned potential, starting from the crystal as relaxed in r²SCAN", "program": "the learned potential PET-MAD", "settings": {"potential": "PET-MAD"}, "run_in": "PET-MAD", "by_quantity": ["bulk modulus: PET-MAD, Reuss's bound at 300 K, on a structure that the potential relaxed and DFT didn't", "Grüneisen parameter, linear thermal expansion: PET-MAD, quasi-harmonic to first order, on a structure that the potential relaxed and DFT didn't, at 300 K", "heat capacity: PET-MAD, quasi-harmonic to first order, at constant pressure, on a structure that the potential relaxed and DFT didn't, at 300 K", "mean linear thermal expansion: PET-MAD, quasi-harmonic to first order, on a structure that the potential relaxed and DFT didn't"], "in_general": "The potential, not DFT, relaxes the crystal, whose phonons are calculated with it pulled and pushed. Grüneisen's relation gives the expansion, at the volume of 0 K. A potential's phonons can change erratically with strain. Which axis expands most is often wrong. The potential gives the forces and stresses. Our own scripts relax the crystal and take its compliance and force constants by finite differences, phonopy interpolates those, and the scripts sum over the modes.", "caveats": ["This first-order formula was chosen here over the full quasi-harmonic one because it matched measured expansions better, and this crystal may have been among those compared."]}, "structure": {"cell": {"a": 5.666}, "sites": [["Zn", "4a", 0, 0, 0], ["Se", "4c", 0.25, 0.25, 0.25]], "relaxed_in": "r²SCAN", "starting_structure": "a measured one from the Crystallography Open Database"}, "values": {"mean_linear_thermal_expansion_at_300_K_by_a_learned_potential_in_10⁻⁶/K": 9.2, "mean_linear_thermal_expansion_from_300_to_1000_K_by_a_learned_potential_in_10⁻⁶/K": 9.7, "mean_Grüneisen_parameter_at_300_K_by_a_learned_potential": 0.96, "thermal_pressure_coefficient_at_300_K_by_a_learned_potential_in_MPa/K": 1.65, "Reuss_bulk_modulus_at_300_K_by_a_learned_potential_in_GPa": "58.7 (and 60.9 at 0 K without vibrations)", "heat_capacity_at_constant_pressure_at_300_K_by_a_learned_potential_in_J/(K·mol_of_atoms)": 23.9, "thermal_expansion_along_a_at_300_K_by_a_learned_potential_in_10⁻⁶/K": 9.2, "thermal_expansion_along_b_at_300_K_by_a_learned_potential_in_10⁻⁶/K": 9.2, "thermal_expansion_along_c_at_300_K_by_a_learned_potential_in_10⁻⁶/K": 9.2}, "notes_on_the_results": {"notes": ["Thermal expansion, quasi-harmonic to first order, in the learned potential PET-MAD, which learned r²SCAN. The potential itself relaxed the crystal, to 22.74 Å³ per atom, and every value here is for that structure, which DFT didn't relax. The phonons are on a dense mesh, with the crystal pulled and pushed a little. It leaves out electrons, spins, defects, melting and other changes of phase, and any anharmonicity beyond the modes' shift with strain.", "At 300 K the mean linear coefficient is 9.2 × 10⁻⁶/K. The mean coefficient is 5.0 at 100 K, 8.3 at 200 K, 9.5 at 400 K, 9.7 at 500 K, 9.8 at 700 K, 9.9 at 1000 K and 9.9 at 1300 K, and averages 9.7 from 300 to 1000 K. The modes and the stiffness are kept as at 0 K, so a real crystal's coefficient usually rises further when hot.", "At 300 K the coefficient is the mean Grüneisen parameter, 0.96, times the heat capacity, 1.72 J/(K cm³), over three times the bulk modulus, 59.9 GPa by Reuss's bound, all at the volume that zero-point motion gives at 0 K. The first two multiply to the thermal pressure coefficient, by which the pressure rises at fixed volume: 1.65 MPa/K.", "The lowest third of the modes, at 71 cm⁻¹ on average and with 56% of their kinetic energy on Zn, have a Grüneisen parameter of −0.17, and add −0.6 × 10⁻⁶/K to the mean coefficient. For the middle third (175 cm⁻¹, 50% on Se) those are 1.36 and 4.3, and for the highest (216 cm⁻¹, 56% on Se) 1.75 and 5.4.", "Zero-point motion changes the static crystal's volume by +0.45%, and warming to 300 K by a further +0.52%. That takes the bulk modulus from the static crystal's 60.9 GPa to 58.7. The heat capacity at 300 K is 23.7 J/(K·mol of atoms) at constant volume, and 23.9 at constant pressure."]}, "run_times": {"this_calculation": ["The learned potential PET-MAD, relaxation (2 atoms): 10 s on 4 vCPUs (AMD EPYC).", "The learned potential PET-MAD, relaxation, and quasi-harmonic phonons in supercells (2-atom unit cell): 20 s on 4 vCPUs (AMD EPYC).", "Together these used 2.0 vCPU-minutes."]}}